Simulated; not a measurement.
{"formula": "LiSrBrCl2", "space_group": "P2_1/m", "property": "refractive index and optical absorption", "method": {"name": "r²SCAN+rVV10 by independent particles, moved to HSE06's gap, without excitons, local fields, phonons or spin–orbit coupling", "program": "dft", "known_error": "In our tests on 54 crystals with direct gaps over 1.2 eV, it missed the refractive index measured below the gap by 3% on average, while Abbe numbers were about a quarter too high, and absorption near the edge was often only half the measured."}, "notes": ["The onsets rest on HSE06's gap, which is too narrow in such halides, and leave out excitons, which lower a real edge and so take back part of that error. In our tests on five, that gap lay from 1.5 eV under the measured edge of absorption to 0.3 above it.", "The remaining notes are on the crystal's structure and ground state.", "The gap of a halide in r²SCAN+rVV10 is typically 25 to 35% too narrow, by our tests."], "values": {"refractive_index_at_long_wavelengths": 1.68, "electronic_permittivity": 2.82, "refractive_index_at_589_nm": 1.7, "refractive_index_at_589_nm_by_polarisation": {"at 24° from c": 1.69, "along b": 1.71, "at 38° from a": 1.71}, "birefringence_at_long_wavelengths": 0.012, "birefringence_at_589_nm": 0.012, "abbe_number": 43, "onset_of_direct_absorption_at_1_per_μm_eV": 6.6, "onset_above_band_gap_eV": 0.22, "onset_of_direct_absorption_at_10_per_μm_eV": 6.96, "direct_absorption_at_589_nm_per_μm": 0, "efficiency_of_an_ideal_solar_cell_0.5_μm_thick_by_direct_absorption_percent": 0.0}, "structure": {"cell": {"a": 7.608, "b": 4.865, "c": 7.7, "beta": 104.33}, "sites": [["Li", "2e", 0.0016, 0.25, 0.1682], ["Sr", "2e", 0.5737, 0.25, 0.7524], ["Br", "2e", 0.6579, 0.25, 0.1677], ["Cl", "2e", 0.3072, 0.25, 0.4082], ["Cl", "2e", 0.9678, 0.25, 0.8413]], "relaxed_in": "r²SCAN+rVV10", "starting_structure": "a calculated one from the Alexandria database"}, "ground_state": {"method": "r²SCAN+rVV10", "program": "dft", "energy_above_hull_meV_per_atom": 81, "magnetic_order": "none"}, "notes_on_the_results": {"notes": ["Every transition is moved up by 0.70 eV, which makes the least direct gap 6.54 eV, as in HSE06. The band gap in HSE06 is 6.38 eV, and without phonons nothing is absorbed between the two.", "The transition across r²SCAN+rVV10's least direct gap, at Γ, is allowed: its Kane energy 2|p|²/m is 2.45 eV, as a mean over polarisations. Another strong transition lies only 0.09 eV higher, and isn't counted.", "Some polarisation reaches 1 per μm at 6.55 eV, and at 6.67 eV all of them do, a spread of 0.12 eV. The first polarisation lies at 34° from a and the last at 43° from c, 85° apart.", "Up to 14 eV, the mean ε₂, smoothed by 0.1 eV, has peaks of 4.9 at 9.3 eV and 3.0 at 11.5 eV."]}, "run_times": {"this_property": ["HSE06 single point with band energies (10 atoms, 16 k-points, bands at 3 k-points): 9 s on 16 vCPUs (Intel Xeon).", "r²SCAN+rVV10 single point with independent-particle optics (10 atoms, 54 k-points, 98 bands, k·p interpolation between the k-points): 64 s on 4 vCPUs (Intel Xeon).", "r²SCAN+rVV10 single point with independent-particle optics (10 atoms, 54 k-points, 1 k-point for the optics, 42 empty bands): 29 s on 4 vCPUs (Intel Xeon).", "Together these used 8.6 vCPU-minutes."]}}